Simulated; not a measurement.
{"formula": "SrPd(SeO3)2", "space_group": "C2/c", "property": "band gap", "method": {"name": "HSE06, without phonons or spin–orbit coupling, but for the values that name the coupling", "program": "dft", "known_error": "We have no test on such crystals, and in our tests on nine compounds of Pd, Pt or Ir without moments, none an oxide, fluoride or chloride, HSE06 missed the measured gap by 0.3 eV on average, either way."}, "notes": ["If this gap lies between the filled and the empty d levels of Pd, excitations within that shell can absorb light far below it.", "HSE06's band edges were sought on its k-mesh, at points where the ground state's bands lie at or near their edges, and where its own levels pointed to a narrower gap. So a place that symmetry doesn't fix is usually taken from those bands, and is only rough.", "Coordinates of k are in the reciprocal axes of the conventional cell."], "values": {"band_gap_eV": 3.33, "gap_type": "indirect", "valence_top_at": "Γ", "conduction_bottom_at": "zone-boundary point k = (0.5, 0.5, −0.5)", "least_direct_gap_eV": 3.67, "least_direct_gap_at": "near k = (0, 0.31, 0)", "band_gap_with_spin_orbit_eV": 3.32}, "structure": {"cell": {"a": 8.161, "b": 5.187, "c": 15.038, "beta": 91.53}, "sites": [["Sr", "4e", 0, 0.0587, 0.25], ["Pd", "4a", 0, 0, 0], ["Se", "8f", 0.1423, 0.4924, 0.0946], ["O", "8f", 0.0484, 0.2122, 0.6099], ["O", "8f", 0.0325, 0.2977, 0.4147], ["O", "8f", 0.2005, 0.4278, 0.1993]], "relaxed_in": "r²SCAN", "starting_structure": "a guess, made by putting other elements into another crystal's structure, and relaxing or resizing it with learned potentials"}, "ground_state": {"method": "r²SCAN", "program": "dft", "energy_above_hull_meV_per_atom": 0, "band_gap_eV": 1.89, "magnetic_order": "none"}, "notes_on_the_results": {"notes": ["The gap with spin–orbit coupling is HSE06's, less the 0.01 eV that the coupling takes from the gap in r²SCAN on this structure."]}, "run_times": {"this_property": ["HSE06 single point with band energies (20 atoms, 30 k-points, bands at 5 k-points): 34 s on 16 vCPUs (AMD EPYC).", "r²SCAN+SOC single point with band energies (20 atoms, 30 k-points, with a search for the band edges over many further k-points): 65 s on 16 vCPUs (AMD EPYC).", "Together these used 26 vCPU-minutes.", "Of these, the runs added for a study of the band edges with spin–orbit coupling (methods run: r²SCAN+SOC) used 17 vCPU-minutes.", "A calculation may also rest on runs that weren't added for it."]}}